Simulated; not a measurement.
{"formula": "Ti2NiRhSb2", "space_group": "R3m", "property": "magnetic ground state among collinear orders", "method": {"name": "r²SCAN", "program": "dft", "known_error": "On metals with no moment on V to Ni or in an f shell in our tests, it told rightly whether a magnet has a net moment or is an antiferromagnet in 4 of 7, gave moments to 7 of 18 that have no magnetic order, and made weak magnets' moments several times too large. Its competing phases and elements may have used one too. Put on one zero, their energies agreed within 0.13 meV per atom in nine of ten, but about one magnetic run in fifty ended in another state."}, "notes": ["The moments are spins alone, and a site's is that within a sphere whose radius is about 0.4 of its atom's shortest bond.", "A label such as Ti2 counts that element's sites, in the structure's order.", "The values with spin–orbit coupling rest on a further run, with no atom moved and the spins started along c. All the others leave it out.", "r²SCAN can give a metal moments that are too large, or that the real one lacks, and can choose the wrong order."], "caution": "Some of these results are doubtful; see the notes after them.", "values": {"magnetic_order": "antiferromagnetic", "kind_of_order_is_decided_in_this_method": false, "net_moment_μB_per_formula_unit": 0.0, "site_moments_μB": {"Ti2": [0.51, -0.51], "Ni": [0.08, -0.08]}, "with_spin_orbit": {"sizes_of_spin_moments_μB": {"Ti": {"from": 0.0, "to": 0.51}}}, "without_it_on_the_same_k_points": {"sizes_of_spin_moments_μB": {"Ti": {"from": 0.0, "to": 0.51}}}, "list_of_orders": [{"order": "the ground state's order (spins opposed in none of the Ti2–Ti2 pairs at 4.24 Å and all at 7.41 Å)", "energy_meV_per_magnetic_atom": -2.8}, {"order": "parallel spins", "energy_meV_per_magnetic_atom": 0}, {"order": "spins opposed in 2/3 of the Ti2–Ti2 pairs at 4.24 Å and 2/3 at 7.41 Å (0.2 μB on Ti)", "energy_meV_per_magnetic_atom": 9.7}, {"order": "no moments", "energy_meV_per_magnetic_atom": 9.7}]}, "structure": {"cell": {"a": 4.242, "c": 20.98}, "sites": [["Ti", "3a", 0, 0, 0], ["Ti", "3a", 0, 0, 0.4972], ["Ni", "3a", 0, 0, 0.1211], ["Rh", "3a", 0, 0, 0.6253], ["Sb", "3a", 0, 0, 0.244], ["Sb", "3a", 0, 0, 0.7511]], "relaxed_in": "r²SCAN", "starting_structure": "a calculated one, made by putting other elements into a structure from the Materials Project or the Crystallography Open Database and relaxing it with the learned potential PET-OMat"}, "ground_state": {"method": "r²SCAN", "program": "dft", "energy_above_hull_meV_per_atom": 51}, "notes_on_the_results": {"notes": ["By their coarse meshes of k-points, the list's energies can be several meV off.", "The magnetic order is undecided, since the lowest states are too close to rank with confidence. One of them has a net moment of 0.8 μB per formula unit, and the values are for another. Spins are parallel out to 7.35 Å, and opposed in all of the Ti2–Ti2 pairs at 7.41 Å and in none at 8.48 Å. The spins form alternating (001) layers, 7.0 Å apart.", "This is the lowest state found from six collinear starts. The list's distances and energies, per magnetic atom, are from rougher runs with fewer k-points, on the structure relaxed from parallel spins. With the full k-points, and relaxed only where that promised a gain, this state lies 2.6 meV per magnetic atom below parallel spins. Relaxing this order promised next to no gain, so its structure is the one to which the parallel start relaxed. The atoms that count as magnetic here are half of the Ti."]}}